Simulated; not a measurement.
{"formula": "AgVO3·H2O", "space_group": "Pnma", "property": "point defect", "of": {"defect": "interstitial H"}, "method": {"name": "r²SCAN+rVV10 supercell at one k-point, searched from several starting structures in PBEsol, corrected for its size, and set against HSE06's band edges", "program": "VASP 6.6.1, with our DFT code for the band edges and the permittivity, and pydefect 0.10.1 for the correction"}, "notes": ["Charges from +1 to −1 were calculated, in a supercell of 128 atoms whose images lie 9.9 Å apart. There, at one mean-value k-point, away from Γ, VASP relaxed twelve defect structures with PBEsol, and then, with r²SCAN+rVV10, the best at each charge that the defect held. A relaxation stops, often at its first step in the second functional, once it is predicted to gain under 4 meV more in the first or 8 meV in the second, and that gain is counted. One that runs out of steps may have up to 50 meV left. The size correction (after Kumagai and Oba) uses a static permittivity taken as 6.3 to 14.6 by axis. In our DFT code's perturbation theory with r²SCAN a polar vibration is too near zero in frequency to fix the permittivity, and that vibration is taken as real and very soft.", "Only its likeliest places were calculated, so a lower one may have been missed. Only the nearest neighbours are listed, so longer bonds may be left out. In such a compound of V, HSE06's gap may be too wide as well as too narrow, and the levels' depths err with it. The edges' error also passes into the formation energies of charged states, and of those with a shallow or localised carrier.", "The remaining notes are on the crystal's structure and ground state.", "r²SCAN+rVV10 puts Cu's and Ag's filled d levels too high, so such a compound's gap is typically 0.8 to 1.5 eV too narrow, and can close."], "caution": "Some of these results are doubtful; see the notes after them.", "structure": {"cell": {"a": 6.565, "b": 3.69, "c": 15.382}, "sites": [["Ag", "4c", 0.0861, 0.25, 0.0941], ["V", "4c", 0.3804, 0.25, 0.9387], ["O", "4c", 0.0842, 0.25, 0.4685], ["O", "4c", 0.1243, 0.25, 0.9453], ["O", "4c", 0.1995, 0.25, 0.2282], ["O", "4c", 0.4513, 0.25, 0.8372], ["H", "8d", 0.1427, 0.0449, 0.2608]], "relaxed_in": "r²SCAN+rVV10", "starting_structure": "a measured one from the Crystallography Open Database"}, "values": {"host_band_gap_eV": 3.33, "stable_charges": [1, 0], "transition_levels": [{"charges": "+1/0", "above_valence_band_eV": 2.11, "below_conduction_band_eV": 1.23}], "formation_energy_with_fermi_level_at_valence_band_top_eV": {"+1": -1.41, "0": 0.7, "-1": 4.77}, "formation_energy_with_fermi_level_in_mid_gap_eV": 0.26, "growth_for_these_energies": {"favours_the_defect": "most", "chemical_potentials_from_elements_at_0_K_eV": {"H": -1.03}, "in_equilibrium_with": ["the phases into which the crystal would decompose, in its place", "elemental Ag", "solid H₂O from the Materials Project", "solid AgVO₃ from the Materials Project", "solid Ag₂V₄O₁₁ from the Materials Project"]}, "opposite_growth": {"chemical_potentials_from_elements_at_0_K_eV": {"H": -1.05}, "in_equilibrium_with": ["the phases into which the crystal would decompose, in its place", "O₂ gas at 1000 K and 1 bar", "solid H₂O from the Materials Project"], "adds_to_formation_energy_eV": 0.02}, "unpaired_electrons": {"+1": 0, "0": 1}, "capture_of_a_carrier": {"charge_before": 0, "captures": "hole", "zero_phonon_line_eV": 2.11, "relaxation_energy_eV": 0.75, "mean_phonon_energy_meV": 90, "huang_rhys_factor": null, "classical_barrier_to_nonradiative_capture_eV": 0.61, "emission_peak_if_radiative_eV": 1.35, "emission_width_at_300_K_eV": 0.63}}, "ground_state": {"method": "r²SCAN+rVV10", "program": "our DFT code", "energy_above_hull_meV_per_atom": 57, "magnetic_order": "none"}, "notes_on_the_results": {"notes": ["Aligned by the mean electrostatic potential, HSE06's valence-band top lies 0.73 eV below r²SCAN+rVV10's, and its conduction-band bottom 0.57 eV above r²SCAN+rVV10's, whose gap is 2.04 eV with the supercell's settings. Unless it is said below, a deep level stays put while those edges move, so its depth changes by that edge's shift.", "At a charge of +1, it has 1 O at 0.99 Å, and 2 H atoms have moved 1.4 to 1.5 Å away from it. At a charge of 0, with one unpaired electron and 80% of the atoms' spin on one V, it has 1 O at 0.98 Å, and 2 H atoms have moved 1.3 to 1.5 Å away from it.", "At a charge of −1 it or the atoms near it can rearrange, but the best such structure that was found misses being stable by 0.74 eV where it comes nearest: it has 2 Ag at 1.87 to 1.92 Å and 1 V at 2.07 Å.", "These energies put the crystal 57 meV per atom above its competing phases of other formulas, so it is taken as level with them, which narrows the chemical potentials' range or fixes them. From H₂ gas at 1000 K and 1 bar, whatever else that would form, H⁺ costs −1.73 eV with the Fermi level at the valence-band top.", "At a charge of 0 the defect can capture a hole from the valence-band top, which frees 2.11 eV. The atoms then move, by 3.7 amu^½ Å in mass-weighted distance, and give 0.75 eV to phonons, so the emission peaks at 1.35 eV. Of that relaxation, 0.25 eV is the correction for the cell's size, mostly for the ions' polarisation beyond it. The motion and its forces are only those within the cell. By the forces that set off that motion, the phonons' mean energy is 90 meV, and so the Huang–Rhys factor is 8.3. That makes the band 0.61 eV wide at half its height in the cold, and 0.63 eV at 300 K. The two states' parabolas cross 0.61 eV up, which is the classical barrier to capture without light. Any error in HSE06's gap passes into these energies. Stiff modes rule the phonons' mean energy, and far softer ones the atoms' motion, so that Huang–Rhys factor can't be trusted. The hole is taken from its band's edge, though by this method it first traps itself in this crystal, by 0.59 eV, which would lower the zero-phonon line by as much. In our tests in GaN, this method's emission peaks were 0.15 to 0.9 eV too low.", "H₂ and O₂ are taken as no richer than at 1000 K and 1 bar, and all else is at 0 K. Steam and hydrogen's other gaseous compounds are counted only as solids at 0 K, so in a crystal that hydrogen reduces easily the true formation energy is higher. With the Fermi level less than 1.41 eV above the valence-band top its energy is below zero, so it would form until it had pushed the Fermi level back. No growth is in equilibrium with so unstable a crystal. Its own atoms' chemical potentials are on average 0.06 eV higher than those that are used, and one element's may be many times that, which would shift the formation energies, but not the levels.", "The remaining notes are on the crystal's structure and ground state.", "The crystal's relaxation moved far from the starting structure.", "Its volume ends 9% smaller and its cell's a ends 8% shorter than in the measured structure from which it began. The calculation leaves out thermal and zero-point expansion."], "on_the_method": {"known_error": "This sort of defect wasn't checked systematically, but donors' levels deeper than 0.1 eV were 0.4 eV from measured ones on average, and anion vacancies' 0.6 eV; formation energies were 0.5 eV off for Schottky and Frenkel pairs, nearly all in halides, and a like calculation of neutral oxygen vacancies was 0.8 eV off."}}, "run_times": {"this_property": ["Our DFT code, r²SCAN single point (32 atoms, 24 k-points): 12 s on 4 vCPUs (AMD EPYC).", "Our DFT code, r²SCAN single point (32 atoms, 108 k-points): 17 s on 16 vCPUs (AMD EPYC).", "Our DFT code, r²SCAN single point with band energies, 3 runs (32 atoms, 24 k-points): from 10 s (bands at 25 k-points) to 14 s (bands at 36 k-points) on 16 vCPUs (AMD EPYC), summing to 38 s.", "Our DFT code, HSE06 single point with band energies (32 atoms, 24 k-points, bands at 3 k-points): 2.7 min on 16 vCPUs (AMD EPYC).", "Our DFT code, r²SCAN single point with band energies (32 atoms, 64 k-points, bands at 4 k-points): 9 s on 16 vCPUs (AMD EPYC).", "Our DFT code, r²SCAN DFPT Γ-point phonons, permittivity and Born charges with their ground state (32 atoms, 40 k-points, further k-points of its own for the field's response): 76 s on 16 vCPUs (AMD EPYC).", "pydefect, finite-size charge corrections, 14 runs: 2 to 3 s each on 4 vCPUs (AMD EPYC), summing to 36 s.", "Its runs, timed or not, include those on the perfect crystal, and any on an element, but not those behind its hull of competing phases."]}}